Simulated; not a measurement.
{"series": "Ions by the loss of F from GaF₃₋ₙ(OH)ₙ, in the gas", "what_changes": "the number of F ligands that OH replaces, n", "about": "These values are gathered from the members' own records, and the series may have further members that aren't given here. A pair of members is compared in the methods that have both. The methods disagree on it if two put it in opposite orders, each by more than any stated margin, and it's otherwise too close to tell if one is within that margin. Signs are counted likewise. A percentage is null where the mean size is within the margin. Agreement between methods doesn't show that they're right.", "quantities": [{"quantity": "the threshold at 0 K of dissociative attachment, with the electron on what is lost, in eV", "methods_and_checks": ["A threshold is the least energy that an electron has to bring for the parts at rest, with no barrier or resonance calculated, and a negative one means that the step gives out energy. Single points in PySCF, in a triple-zeta basis with diffuse functions (quadruple zeta for CCSD(T)), on ωB97X-D3(BJ) structures, with a shared spin–orbit shift and, unless the value is vertical, zero-point energy. A member may never have been made. Each ion has the lowest form that any start reached. Other isomers weren't searched for, and may lie lower. Thresholds of attachment aren't checked against measurements."], "members": [{"member": "e⁻ + GaF3 → GaF2 + F⁻", "ωB97M-V": 1.74, "PBE0-D3(BJ)": 1.73, "r²SCAN-D4": 1.75, "B2GP-PLYP-D3(BJ)": 1.78, "CCSD(T)": 1.91}, {"member": "e⁻ + GaF2(OH) → GaF(OH) + F⁻", "ωB97M-V": 1.85, "PBE0-D3(BJ)": 1.83, "r²SCAN-D4": 1.84, "B2GP-PLYP-D3(BJ)": 1.89, "CCSD(T)": 2.0}, {"member": "e⁻ + GaF(OH)2 → Ga(OH)2 + F⁻", "ωB97M-V": 1.97, "PBE0-D3(BJ)": 1.95, "r²SCAN-D4": 1.94, "B2GP-PLYP-D3(BJ)": 2.0, "CCSD(T)": 2.11}], "agreement": {"margin": 0.05, "all methods": {"on_each_member's_sign": {"agree": 3, "disagree": 0}, "on_each_pair's_order": {"agree": 3, "disagree": 0}}, "PBE0-D3(BJ) against ωB97M-V": {"on_each_member's_sign": {"agree": 3, "disagree": 0}, "on_each_pair's_order": {"agree": 3, "disagree": 0}, "mean_difference": -0.0167, "mean_absolute_difference_as_percent_of_the_mean_size": 0.9, "mean_absolute_difference_in_changes_between_members_as_percent_of_their_mean_size": 4.3}, "r²SCAN-D4 against ωB97M-V": {"on_each_member's_sign": {"agree": 3, "disagree": 0}, "on_each_pair's_order": {"agree": 3, "disagree": 0}, "mean_difference": -0.01, "mean_absolute_difference_as_percent_of_the_mean_size": 0.9, "mean_absolute_difference_in_changes_between_members_as_percent_of_their_mean_size": 17.4}, "B2GP-PLYP-D3(BJ) against ωB97M-V": {"on_each_member's_sign": {"agree": 3, "disagree": 0}, "on_each_pair's_order": {"agree": 3, "disagree": 0}, "mean_difference": 0.0367, "mean_absolute_difference_as_percent_of_the_mean_size": 2.0, "mean_absolute_difference_in_changes_between_members_as_percent_of_their_mean_size": 4.3}, "CCSD(T) against ωB97M-V": {"on_each_member's_sign": {"agree": 3, "disagree": 0}, "on_each_pair's_order": {"agree": 3, "disagree": 0}, "mean_difference": 0.153, "mean_absolute_difference_as_percent_of_the_mean_size": 8.3, "mean_absolute_difference_in_changes_between_members_as_percent_of_their_mean_size": 13.0}}}, {"quantity": "the threshold at 0 K of dissociative ionisation, in eV", "methods_and_checks": ["A threshold is the least energy that an electron has to bring for the parts at rest, with no barrier or resonance calculated, and a negative one means that the step gives out energy. Single points in PySCF, in a triple-zeta basis with diffuse functions (quadruple zeta for CCSD(T)), on ωB97X-D3(BJ) structures, with a shared spin–orbit shift and, unless the value is vertical, zero-point energy. A member may never have been made. Each ion has the lowest form that any start reached. Other isomers weren't searched for, and may lie lower. The check that follows covers only the members that are marked as within it. On 16 measured thresholds of dissociative ionisation (of halomethanes, three hydrides and three carbonyls), ωB97M-V is off by a mean of 0.25 eV (2.1%), which passes the limit of 3% that was set beforehand, as do its trends."], "members": [{"member": "e⁻ + GaF3 → GaF2⁺ + F + 2 e⁻", "ωB97M-V": 14.33, "PBE0-D3(BJ)": 14.25, "r²SCAN-D4": 14.42, "B2GP-PLYP-D3(BJ)": 14.37, "CCSD(T)": 14.48}, {"member": "e⁻ + GaF2(OH) → GaF(OH)⁺ + F + 2 e⁻", "ωB97M-V": 13.66, "PBE0-D3(BJ)": 13.57, "r²SCAN-D4": 13.74, "B2GP-PLYP-D3(BJ)": 13.69, "CCSD(T)": 13.81}, {"member": "e⁻ + GaF(OH)2 → Ga(OH)2⁺ + F + 2 e⁻", "ωB97M-V": 13.07, "PBE0-D3(BJ)": 12.97, "r²SCAN-D4": 13.14, "B2GP-PLYP-D3(BJ)": 13.09, "CCSD(T)": 13.22}], "agreement": {"margin": 0.05, "all methods": {"on_each_member's_sign": {"agree": 3, "disagree": 0}, "on_each_pair's_order": {"agree": 3, "disagree": 0}}, "PBE0-D3(BJ) against ωB97M-V": {"on_each_member's_sign": {"agree": 3, "disagree": 0}, "on_each_pair's_order": {"agree": 3, "disagree": 0}, "mean_difference": -0.09, "mean_absolute_difference_as_percent_of_the_mean_size": 0.7, "mean_absolute_difference_in_changes_between_members_as_percent_of_their_mean_size": 1.6}, "r²SCAN-D4 against ωB97M-V": {"on_each_member's_sign": {"agree": 3, "disagree": 0}, "on_each_pair's_order": {"agree": 3, "disagree": 0}, "mean_difference": 0.08, "mean_absolute_difference_as_percent_of_the_mean_size": 0.6, "mean_absolute_difference_in_changes_between_members_as_percent_of_their_mean_size": 1.6}, "B2GP-PLYP-D3(BJ) against ωB97M-V": {"on_each_member's_sign": {"agree": 3, "disagree": 0}, "on_each_pair's_order": {"agree": 3, "disagree": 0}, "mean_difference": 0.03, "mean_absolute_difference_as_percent_of_the_mean_size": 0.2, "mean_absolute_difference_in_changes_between_members_as_percent_of_their_mean_size": 1.6}, "CCSD(T) against ωB97M-V": {"on_each_member's_sign": {"agree": 3, "disagree": 0}, "on_each_pair's_order": {"agree": 3, "disagree": 0}, "mean_difference": 0.15, "mean_absolute_difference_as_percent_of_the_mean_size": 1.1, "mean_absolute_difference_in_changes_between_members_as_percent_of_their_mean_size": 0.0}}}, {"quantity": "the threshold at 0 K of dissociative attachment, with the electron on what remains, in eV", "methods_and_checks": ["A threshold is the least energy that an electron has to bring for the parts at rest, with no barrier or resonance calculated, and a negative one means that the step gives out energy. Single points in PySCF, in a triple-zeta basis with diffuse functions (quadruple zeta for CCSD(T)), on ωB97X-D3(BJ) structures, with a shared spin–orbit shift and, unless the value is vertical, zero-point energy. A member may never have been made. Each ion has the lowest form that any start reached. Other isomers weren't searched for, and may lie lower. Thresholds of attachment aren't checked against measurements."], "members": [{"member": "e⁻ + GaF3 → GaF2⁻ + F", "ωB97M-V": 2.14, "PBE0-D3(BJ)": 2.16, "r²SCAN-D4": 2.27, "B2GP-PLYP-D3(BJ)": 2.3, "CCSD(T)": 2.35}, {"member": "e⁻ + GaF2(OH) → GaF(OH)⁻ + F", "ωB97M-V": 2.65, "PBE0-D3(BJ)": 2.67, "r²SCAN-D4": 2.76, "B2GP-PLYP-D3(BJ)": 2.8, "CCSD(T)": 2.83}, {"member": "e⁻ + GaF(OH)2 → Ga(OH)2⁻ + F", "ωB97M-V": 3.21, "PBE0-D3(BJ)": 3.22, "r²SCAN-D4": 3.3, "B2GP-PLYP-D3(BJ)": 3.33, "CCSD(T)": 3.35}], "agreement": {"margin": 0.05, "all methods": {"on_each_member's_sign": {"agree": 3, "disagree": 0}, "on_each_pair's_order": {"agree": 3, "disagree": 0}}, "PBE0-D3(BJ) against ωB97M-V": {"on_each_member's_sign": {"agree": 3, "disagree": 0}, "on_each_pair's_order": {"agree": 3, "disagree": 0}, "mean_difference": 0.0167, "mean_absolute_difference_as_percent_of_the_mean_size": 0.6, "mean_absolute_difference_in_changes_between_members_as_percent_of_their_mean_size": 0.9}, "r²SCAN-D4 against ωB97M-V": {"on_each_member's_sign": {"agree": 3, "disagree": 0}, "on_each_pair's_order": {"agree": 3, "disagree": 0}, "mean_difference": 0.11, "mean_absolute_difference_as_percent_of_the_mean_size": 4.1, "mean_absolute_difference_in_changes_between_members_as_percent_of_their_mean_size": 3.7}, "B2GP-PLYP-D3(BJ) against ωB97M-V": {"on_each_member's_sign": {"agree": 3, "disagree": 0}, "on_each_pair's_order": {"agree": 3, "disagree": 0}, "mean_difference": 0.143, "mean_absolute_difference_as_percent_of_the_mean_size": 5.4, "mean_absolute_difference_in_changes_between_members_as_percent_of_their_mean_size": 3.7}, "CCSD(T) against ωB97M-V": {"on_each_member's_sign": {"agree": 3, "disagree": 0}, "on_each_pair's_order": {"agree": 3, "disagree": 0}, "mean_difference": 0.177, "mean_absolute_difference_as_percent_of_the_mean_size": 6.6, "mean_absolute_difference_in_changes_between_members_as_percent_of_their_mean_size": 6.5}}}]}